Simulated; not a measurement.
{"step": "SiClCH3* → CH3* + SiCl*", "face": "CoSi₂(110)", "about": "Part of a network of reactions for the thermal atomic layer deposition of CoSi2 on itself. The slab was cut from the crystal at rev-vdW-DF2's lattice (a = 5.349 Å), and is 7.6 Å thick, with its lowest 60% of atoms held and Co and Si outermost. In rev-vdW-DF2 its surface energy is 16% above that of the lowest face that was tried, (111), at chemical potentials midway between those of the film's equilibria with its two neighbouring solids. In rev-vdW-DF2's tests of this slab with Cl, CO and an adatom, a finer k-mesh than the energies' moved an energy of adsorption by up to 0.03 eV (1.8%), a wider cell (where the site was the same) by 0.02 eV (1.3%), and more held layers by 0.03 eV (1.8%), where the percentages are of those energies' mean size.", "method": "Plane-wave PAW DFT in our DFT code. rev-vdW-DF2 made the structures and vibrations, from starts that learned potentials proposed, and r²SCAN+rVV10, optB88-vdW and RPBE are single points on those structures. optB88-vdW is close kin to rev-vdW-DF2, so their agreement shows little, and RPBE has no dispersion, so it binds large fragments too weakly. A star marks what is adsorbed. Each fragment is alone in its cell on a clean face, where a film that grows is crowded and rough. Energies are electronic, with no zero-point energy unless they say so. The slab is Co30Si60, with its lowest 54 atoms held, in a cell of 1.21 nm² by 25 Å, with a dipole correction. Its k-mesh is 2×2 shifted for structures and 3×3 shifted for energies, which are extrapolated from a Gaussian smearing of 0.2 eV. Each energy had a search for lower electronic states. rev-vdW-DF2's also tested for a magnet, and the other methods have spin only where it found one. Wavenumbers are with the slab held still, so by the reduced mass the stretch of a bond to one of its atoms is too low, by up to about half where that atom is much the lighter. Reactants and products are each at their lowest found, and apart, from runs that aren't among those timed here. Atoms count as bonded within 1.22 times the sum of their covalent radii plus 0.1 Å, and hollows of different stacking aren't told apart.", "search": "The learned potential PET-MAD began 18 scans and 40 guesses with the bonds half made, and refined the lowest, which it also tried at 24 other places. Another learned potential climbed from 32 copies of the lowest tops. DFT tried 1 of the lowest paths, and a lower one may exist. Moves between sites and conformers are taken to be faster than the step. One calculator jumped between all these structures, which is the likely cause of any warning on its trajectory's energy.", "known_errors": ["Against 15 barriers of small molecules on Ru, Rh, Ir and NiAl, derived from measurements (three are those of functionals that match molecular beams, one of them RPBE), the mean absolute error was 0.41 eV (46% of the mean size) in rev-vdW-DF2, 0.50 (55%) in r²SCAN+rVV10, 0.35 (39%) in optB88-vdW and 0.16 (18%) in RPBE. On average rev-vdW-DF2 put the 7 from the gas 0.56 eV (77%) too low, the 5 splittings on the surface 0.29 eV (31%) too low and the 3 recombinations 0.28 eV (22%) too high. In rev-vdW-DF2, 29 differences between them of over 0.2 eV (0.87 on average) were 58% off, and 86% had the right sign. So rev-vdW-DF2 missed our pass mark (0.2 eV and 25%, with differences under 50% off and 85% right in sign). RPBE met it. Trends between faces are barely tested. No measured case had a halogen, a precursor or a large ligand, or was on Mo or a silicide.", "A random 162 steps were searched again on PET-MAD alone, about three times as hard and from another seed. In rev-vdW-DF2 its top was over 0.1 eV lower (about 14% of a typical barrier) in 24, and that much higher in 11. Only 10 of the lower ones were converged saddles that lead to the products, and those were at most 0.5 eV lower.", "As a test of the program alone, VASP made r²SCAN+rVV10 single points on the same structures for 1099 steps of smaller fragments without spin. Its barriers differed from our DFT code's by a mean 0.004 eV (0.6% of their mean size), and by at most 0.03."], "outcome": "The top is a saddle that was converged on DFT's forces, with a negative curvature along its mode. DFT relaxations from its two sides gave the structures before and after it. Those could stop at 0.05 eV/Å, so either may be a shelf and no true minimum.", "top_above_the_reactants_eV": {"rev-vdW-DF2": 0.93, "r²SCAN+rVV10": 0.96, "optB88-vdW": 1.02, "RPBE": 0.94, "range": "0.09 eV, 9% of their mean size (0.09 eV without RPBE)"}, "reaction_energy_eV": {"rev-vdW-DF2": -0.17, "r²SCAN+rVV10": -0.33, "optB88-vdW": -0.04, "RPBE": -0.22, "range": "0.29 eV, 153% of their mean size (0.29 eV without RPBE)", "signs": "agree"}, "rates": {"about": "By transition-state theory, at kT/h over the highest in free energy of the top and the two sides, with no tunnelling, diffusion or count of equivalent paths. Where two fragments meet, a constant is per site, and is to be multiplied by both coverages. The adsorbate's atoms vibrate harmonically on a rigid slab, with imaginary modes and those under 50 cm⁻¹ raised to that, which understates the entropy of what is loosely bound.", "°C": [200, 300, 400], "forward": {"rev-vdW-DF2_zero_point_change_to_the_top_eV": -0.02, "rev-vdW-DF2_prefactor_over_the_top_at_300_°C_per_s": "1.2e+12", "log10_rate_constant_per_s": {"rev-vdW-DF2": [2.4, 4.1, 5.3], "r²SCAN+rVV10": [2.0, 3.8, 5.0], "optB88-vdW": [1.4, 3.3, 4.6], "RPBE": [2.3, 4.0, 5.2], "range": [1.0, 0.8, 0.7], "range_without_RPBE": [1.0, 0.8, 0.7]}}, "backward": {"rev-vdW-DF2_zero_point_change_to_the_top_eV": -0.01, "rev-vdW-DF2_prefactor_over_the_top_at_300_°C_per_s": "2.4e+12", "log10_rate_constant_per_s": {"rev-vdW-DF2": [0.7, 2.8, 4.2], "r²SCAN+rVV10": [-1.3, 1.1, 2.8], "optB88-vdW": [1.1, 3.1, 4.5], "RPBE": [0.1, 2.3, 3.8], "range": [2.4, 2.0, 1.7], "range_without_RPBE": [2.4, 2.0, 1.7]}}}, "in_rev-vdW-DF2": {"apart": {"SiClCH3*": "Si to 1 Co and 1 Si", "CH3*": "C to 1 Si", "SiCl*": "Si to 2 Co and 4 Si"}, "along_the_path": {"before": {"eV_against_the_top_on_the_structures_mesh": -0.91, "parting_C1–Si5_Å": 1.88, "bonded": "Si to 1 Co and 1 Si"}, "top": {"eV_against_the_top_on_the_structures_mesh": 0.0, "parting_C1–Si5_Å": 2.43, "bonded": "C to 1 Co; Si to 1 Co and 2 Si"}, "after": {"eV_against_the_top_on_the_structures_mesh": -0.39, "parting_C1–Si5_Å": 3.39, "bonded": "C to 1 Co; Si to 2 Co and 4 Si"}}, "at_the_top": {"bonds_to_the_slab_Å": {"C1–Co(s)": [2.14], "Si5–Co(s)": [2.27], "Si5–Si(s)": [2.45, 2.45]}, "own_bonds_Å": {"C1–H2": 1.1, "C1–H3": 1.1, "C1–H4": 1.1, "Si5–Cl6": 2.07}, "bader_charge_e": -0.13, "bader_charges_e": {"C1": -0.34, "H2": 0.03, "H3": 0.01, "H4": 0.01, "Si5": 0.87, "Cl6": -0.72}, "work_function_eV": {"clean": 5.09, "with_it": 5.04}, "d_band_centre_of_the_bonded_atoms_when_clean_eV": -1.17, "largest_move_of_a_slab_atom_Å": 0.21, "wavenumbers_cm-1": "187i 61 76 127 180 219 238 274 375 538 641 752 1172 1391 1418 2938 3018 3026", "structure_Å": "C1 0.00 0.00 2.33; H2 -1.04 -0.36 2.27; H3 -0.02 0.95 2.88; H4 0.57 -0.75 2.89; Si5 2.12 0.73 1.37; Cl6 2.82 0.97 3.31; Co(s) 0.28 0.09 0.21; Si(s) 0.99 2.43 0.02; Si(s) 2.28 -1.30 0.01"}}, "run_times": ["a search for a fragment's poses with the learned potential PET-MAD (96 atoms): 831 s on 16 vCPUs (AMD EPYC).", "a search for a step's saddles with the learned potential PET-MAD (96 atoms): 1,431 s on 16 vCPUs (AMD EPYC).", "rev-vdW-DF2 search for a saddle and its ends in our DFT code, with the learned potential PET-MAD choosing the steps (96 atoms): 565 s on 16 vCPUs (AMD EPYC).", "rev-vdW-DF2 relaxation of a slab in our DFT code (90 atoms): 25 s on 16 vCPUs (AMD EPYC).", "rev-vdW-DF2 single point on a slab in our DFT code, with a search for lower electronic states, 3 runs (90 to 96 atoms): 59 to 470 s each on 16 vCPUs (AMD EPYC, Intel Xeon).", "r²SCAN+rVV10 single point on a slab in our DFT code, with a search for lower electronic states, 2 runs (90 to 96 atoms): 132 to 309 s each on 16 vCPUs (AMD EPYC, Intel Xeon).", "optB88-vdW single point on a slab in our DFT code, with a search for lower electronic states, 2 runs (90 to 96 atoms): 51 to 154 s each on 16 vCPUs (AMD EPYC, Intel Xeon).", "RPBE single point on a slab in our DFT code, with a search for lower electronic states, 2 runs (90 to 96 atoms): 38 to 53 s each on 16 vCPUs (AMD EPYC, Intel Xeon).", "searches for saddles and their ends with a learned potential, and not DFT (96 atoms): 29 s on one shared H100.", "rev-vdW-DF2 force constants of an adsorbate by finite differences in our DFT code (96 atoms): 630 s on 16 vCPUs (AMD EPYC)."]}